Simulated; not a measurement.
{"formula": "NbFePt4", "space_group": "C2/m", "property": "plasma frequency and Fermi velocity", "method": {"name": "r²SCAN", "program": "The DFT code and BoltzTraP2 26.3.1", "known_error": "In our tests on 28 metals, its plasma frequencies missed the measured ones by 13% in the median and were mostly too high, most of all in the magnets Fe and FeSn, at 1.7 and 2.6 times the measured."}, "notes": ["BoltzTraP2 interpolated the bands from 4906 irreducible k-points. The sums over the Fermi surface are at 300 K, without spin–orbit coupling. The plasma frequency is Drude's, unscreened. All electrons are taken to have one mean free path λ, which isn't calculated. Correlations that make electrons heavier are left out.", "These are the figures of the magnetic order that is given, and can change much with that order.", "The remaining notes are on the crystal's structure and ground state.", "r²SCAN puts the magnetic metals Cr, Fe and Co too low in energy beside many of their compounds, so one that has been made can seem unstable, most of all where that element is among its competing phases.", "r²SCAN can give a metal moments that are too large, or that the real one lacks, and can choose the wrong order."], "caution": "The crystal's structure or ground state is in some doubt; see the notes after the results.", "values": {"plasma_frequency_eV": 4.5, "rms_fermi_velocity_1e5_m_per_s": 4.7, "resistivity_times_mean_free_path_1e-16_ohm_m2": 12.9, "lowest_plasma_frequency_eV": 3.9, "highest_plasma_frequency_eV": 5.48, "resistivity_times_mean_free_path_along_best_axis_1e-16_ohm_m2": 9.4, "resistivity_times_mean_free_path_along_worst_axis_1e-16_ohm_m2": 16.8, "spin_polarisation_of_current_percent": -13}, "structure": {"cell": {"a": 4.769, "b": 8.467, "c": 4.769, "beta": 109.04}, "sites": [["Nb", "2a", 0, 0, 0], ["Fe", "2d", 0, 0.5, 0.5], ["Pt", "4g", 0, 0.3375, 0], ["Pt", "4h", 0, 0.1627, 0.5]], "relaxed_in": "r²SCAN", "starting_structure": "a calculated one from the Alexandria database"}, "ground_state": {"method": "r²SCAN", "program": "dft", "energy_above_hull_meV_per_atom": 81, "magnetic_order": "ferromagnetic", "kind_of_order_is_decided_in_this_method": false}, "notes_on_the_results": {"notes": ["The plasma frequency is 5.48 eV along [101], 3.96 along [10−1] and 3.90 along b, with a root mean square of 4.50.", "The resistivity times λ is 9.40 × 10⁻¹⁶ Ω m² along [101], 14.9 along [10−1] and 16.8 along b, with a harmonic mean of 12.9.", "The mean plasma frequency is 2.97 eV for the majority spin and 3.38 eV for the minority spin, which add in squares. In these sums the two spins have 0.22 and 0.32 states per eV and atom, with root-mean-square velocities of 4.85 and 4.59 × 10⁵ m/s. With one relaxation time, the current's spin polarisation is 13%, in favour of the minority spin.", "The remaining notes are on the crystal's structure and ground state.", "The magnetic order is undecided, since the lowest states are too close to rank with confidence."]}, "run_times": {"this_property": ["r²SCAN single point with band energies, 15 runs (6 atoms, 1,280 k-points, spin-polarised): from 29 s to 66 s (both of those: bands at 701 k-points) on 16 vCPUs, summing to 11 min.", "BoltzTraP2, band interpolation and Boltzmann transport, 3 runs (6 atoms, 10 bands): from 8 s (256 irreducible k-points) to 23 s (1,686 irreducible k-points) on 4 vCPUs (AMD EPYC), summing to 43 s.", "BoltzTraP2, band interpolation and Boltzmann transport (6 atoms, 10 bands, 4,906 irreducible k-points): 79 s on 32 vCPUs (Intel Xeon).", "Together these used 3.8 vCPU-hours."]}}